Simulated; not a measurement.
{"series": "Loss of OtBu from Y(OtBu)Z2 as a radical, in the gas", "what_changes": "the ligand Z, which stays", "about": "These values are gathered from the members' own records, and the series may have further members that aren't given here. A pair of members is compared in the methods that have both. The methods disagree on it if two put it in opposite orders, each by more than any stated margin, and it's otherwise too close to tell if one is within that margin. Signs are counted likewise. A percentage is null where the mean size is within the margin. Agreement between methods doesn't show that they're right.", "quantities": [{"quantity": "the reaction's enthalpy at 298 K, in kJ/mol", "methods_and_checks": ["Single points, in Gaussian bases, on PBE0-D3(BJ) structures, with shared vibrational and spin–orbit terms. CCSD(T) is in a triple-zeta basis, with MP2's correction to quadruple zeta. A member may never have been made. The check that follows covers only the members that are marked as within it. On 30 measured transition metals' bond enthalpies (nearly all to F, Cl or methyl, and none of them to Zr or Hf), ωB97M-V is off by a mean of 18 kJ/mol (4.8%), and passes the marks that were set beforehand."], "members": [{"member": "YCp2(OtBu) (Z = Cp)", "note": "The DFT code warned of YCp2 in CCSD(T) (large singles), so that method's value is less sure.", "ωB97M-V": 494.9, "PBE0-D3(BJ)": 469.6, "r²SCAN-D4": 469.4, "ωB97M(2)": 489.2, "CCSD(T)": 499.6}, {"member": "YCl2(OtBu) (Z = Cl)", "ωB97M-V": 501.9, "PBE0-D3(BJ)": 480.7, "r²SCAN-D4": 479.6, "ωB97M(2)": 498.6, "CCSD(T)": 509.0}, {"member": "Y(OtBu)3 (Z = OtBu, tert-butoxo)", "ωB97M-V": 470.5, "PBE0-D3(BJ)": 441.5, "r²SCAN-D4": 439.6, "ωB97M(2)": 461.5, "CCSD(T)": 474.0}], "agreement": {"margin": 4.0, "all methods": {"on_each_member's_sign": {"agree": 3, "disagree": 0}, "on_each_pair's_order": {"agree": 3, "disagree": 0}}, "PBE0-D3(BJ) against ωB97M-V": {"on_each_member's_sign": {"agree": 3, "disagree": 0}, "on_each_pair's_order": {"agree": 3, "disagree": 0}, "mean_difference": -25.2, "mean_absolute_difference_as_percent_of_the_mean_size": 5.1, "mean_absolute_difference_in_changes_between_members_as_percent_of_their_mean_size": 24.8}, "r²SCAN-D4 against ωB97M-V": {"on_each_member's_sign": {"agree": 3, "disagree": 0}, "on_each_pair's_order": {"agree": 3, "disagree": 0}, "mean_difference": -26.2, "mean_absolute_difference_as_percent_of_the_mean_size": 5.4, "mean_absolute_difference_in_changes_between_members_as_percent_of_their_mean_size": 27.4}, "ωB97M(2) against ωB97M-V": {"on_each_member's_sign": {"agree": 3, "disagree": 0}, "on_each_pair's_order": {"agree": 3, "disagree": 0}, "mean_difference": -6.0, "mean_absolute_difference_as_percent_of_the_mean_size": 1.2, "mean_absolute_difference_in_changes_between_members_as_percent_of_their_mean_size": 18.2}, "CCSD(T) against ωB97M-V": {"on_each_member's_sign": {"agree": 3, "disagree": 0}, "on_each_pair's_order": {"agree": 3, "disagree": 0}, "mean_difference": 5.1, "mean_absolute_difference_as_percent_of_the_mean_size": 1.0, "mean_absolute_difference_in_changes_between_members_as_percent_of_their_mean_size": 11.5}}}, {"quantity": "the length of the bond that breaks, in Å", "methods_and_checks": ["Relaxed in PBE0-D3(BJ), in the DFT code. On 33 measured gas-phase bond lengths, PBE0-D3(BJ) is off by a mean of 0.009 Å (0.5%), and passes the marks that were set beforehand."], "members": [{"member": "YCp2(OtBu) (Z = Cp)", "PBE0-D3(BJ)": 2.013}, {"member": "YCl2(OtBu) (Z = Cl)", "PBE0-D3(BJ)": 1.965}, {"member": "Y(OtBu)3 (Z = OtBu, tert-butoxo)", "PBE0-D3(BJ)": 2.025}]}]}